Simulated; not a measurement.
{"formula": "CuGaGeS4", "space_group": "I-4", "property": "infrared spectrum", "method": {"name": "r²SCAN, from the harmonic vibrations at Γ and the Born charges", "program": "dft", "known_error": "In our tests of r²SCAN on 200 measured infrared and Raman lines of 41 crystals, half of the frequencies were within 1.6% and nine in ten within 7%, soft ones worst, but no intensity was compared with a measurement."}, "notes": ["By symmetry, the optical modes are 3A, seen in Raman spectra alone; and 5B + 5E, seen in both Raman and infrared spectra.", "Only a few kinds of bond are examined in naming a mode's motion, so it may also stretch others.", "The lines are at their harmonic, transverse frequencies. Stability away from Γ wasn't calculated. Intensities are areas, averaged over directions and for a mole of the formula as it's written. A relative one has the largest as 100, and is null where symmetry forbids the line. Brackets give the direction of the field that is absorbed. Only the main shares of the kinetic energy are given.", "The remaining notes are on the crystal's structure and ground state.", "r²SCAN puts Cu's and Ag's filled d levels too high, so such a compound's gap is typically 0.6 to 1.1 eV too narrow, and can close."], "structure": {"cell": {"a": 5.246, "c": 10.254}, "sites": [["Cu", "2a", 0, 0, 0], ["Ga", "2c", 0, 0.5, 0.25], ["Ge", "2b", 0, 0, 0.5], ["S", "8g", 0.2367, 0.2533, 0.6278]], "relaxed_in": "r²SCAN", "starting_structure": "a calculated one, made by putting other elements into a structure from the Materials Project or the Crystallography Open Database and relaxing it with the learned potential PET-OMat"}, "values": {"infrared_active_lines": 10, "strongest_line_cm-1": 342, "its_intensity_km_per_mol": 724, "total_intensity_km_per_mol": 1822, "highest_polar_longitudinal_frequency_cm-1": 407, "lines": [{"frequency_cm-1": 98, "symmetry": "E (⊥ c)", "relative_intensity": 0, "raman_active": true, "kinetic_energy": "Cu 53%, S 26%, Ga 21%"}, {"frequency_cm-1": 107, "symmetry": "B (∥ c)", "relative_intensity": 2, "raman_active": true, "kinetic_energy": "Cu 64%, Ge 19%"}, {"frequency_cm-1": 146, "symmetry": "E (⊥ c)", "relative_intensity": 1, "raman_active": true, "kinetic_energy": "Ge 44%, S 27%, Ga 23%"}, {"frequency_cm-1": 175, "symmetry": "B (∥ c)", "relative_intensity": 14, "raman_active": true, "kinetic_energy": "Ga 51%, S 38%"}, {"frequency_cm-1": 223, "symmetry": "E (⊥ c)", "relative_intensity": 15, "raman_active": true, "kinetic_energy": "S 69%, Cu 22%"}, {"frequency_cm-1": 229, "symmetry": "A", "relative_intensity": null, "raman_active": true, "kinetic_energy": "S 100%"}, {"frequency_cm-1": 238, "symmetry": "B (∥ c)", "relative_intensity": 10, "raman_active": true, "kinetic_energy": "S 59%, Ge 22%, Cu 16%"}, {"frequency_cm-1": 314, "symmetry": "A", "relative_intensity": null, "raman_active": true, "kinetic_energy": "S 100%"}, {"frequency_cm-1": 338, "symmetry": "B (∥ c)", "relative_intensity": 31, "raman_active": true, "kinetic_energy": "S 83%, Ga 17%", "motion": "stretches Ga–S"}, {"frequency_cm-1": 342, "symmetry": "E (⊥ c)", "relative_intensity": 100, "raman_active": true, "kinetic_energy": "S 65%, Ga 24%", "motion": "stretches Ga–S"}, {"frequency_cm-1": 361, "symmetry": "A", "relative_intensity": null, "raman_active": true, "kinetic_energy": "S 100%"}, {"frequency_cm-1": 367, "symmetry": "E (⊥ c)", "relative_intensity": 42, "raman_active": true, "kinetic_energy": "S 74%, Ge 23%", "motion": "stretches Ge–S"}, {"frequency_cm-1": 383, "symmetry": "B (∥ c)", "relative_intensity": 35, "raman_active": true, "kinetic_energy": "S 73%, Ge 27%", "motion": "stretches Ge–S"}]}, "ground_state": {"method": "r²SCAN", "program": "dft", "energy_above_hull_meV_per_atom": 2, "magnetic_order": "none"}, "notes_on_the_results": {"notes": ["The Born charges, as means over directions and each element's atoms, are 0.55 for Cu, 2.78 for Ga, 2.99 for Ge and −1.58 for S. A line's dipole needn't follow from the mean Born charges, since their principal values run from −2.56 to −0.92 for S."]}, "run_times": {"this_property": ["r²SCAN DFPT Γ-point phonons, permittivity and Born charges with their ground state (7 atoms, 5×5×5 k-mesh, further k-points of its own for the field's response): 20 s on 16 vCPUs (AMD EPYC)."]}}